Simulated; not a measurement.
{"formula": "Zr2Pd2P3", "space_group": "C2/m", "property": "Bader charges", "method": {"name": "r²SCAN, with Bader's analysis of the density", "program": "our DFT code", "known_error": "In our tests on over 100 crystals, our DFT code's and VASP's mean charges of an element differed by 0.01 e in the median, and by about 0.3 e at most, in perchlorates, where our DFT code's match a calculation with all the electrons."}, "notes": ["Sites are numbered by element in the order of the structure's list, and are given only where an element's atoms differ by 0.05 e or more.", "A Bader charge is not an oxidation state: in a salt it's usually smaller, and in an alloy it also counts how the atoms share the space.", "Our own script averages the atoms' charges, and gives any maximum of the density on a bond between two like atoms of a non-metal or metalloid to those atoms.", "Electrons between the atoms, as in an electride, count as an atom's unless the density has a maximum there."], "values": {"mean_charges_e": {"Zr": 1.74, "Pd": -0.29, "P": -0.97}, "charges_of_unlike_sites_e": {"Pd1": -0.22, "Pd2": -0.36, "P1": -0.87, "P2": -1.0, "P3": -1.03}, "mean_basin_volumes_Å3": {"Zr": 13.6, "Pd": 17.0, "P": 18.8}}, "structure": {"cell": {"a": 13.918, "b": 3.786, "c": 10.737, "beta": 123.82}, "sites": [["Zr", "4i", 0.1081, 0, 0.4539], ["Zr", "4i", 0.2405, 0, 0.8448], ["Pd", "4i", 0.0905, 0, 0.1661], ["Pd", "4i", 0.4469, 0, 0.1953], ["P", "4i", 0.1248, 0, 0.974], ["P", "4i", 0.3277, 0, 0.6723], ["P", "4i", 0.4121, 0, 0.3821]], "relaxed_in": "r²SCAN", "starting_structure": "a calculated one from the Alexandria database"}, "ground_state": {"method": "r²SCAN", "program": "our DFT code", "energy_above_hull_meV_per_atom": 38, "magnetic_order": "none"}, "run_times": {"this_property": ["Our DFT code, r²SCAN single point with Bader charges (14 atoms, 432 k-points): 20 s on 16 vCPUs (AMD EPYC)."]}}